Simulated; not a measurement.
{"formula": "Mg2Zn3", "space_group": "Fdd2", "property": "optical response and colour of a metal", "method": {"name": "r²SCAN", "program": "dft", "known_error": "In our tests on 21 metals, its reflectance near 633 nm missed the measured one by 4 percentage points in the median, but by 19 to 28 in copper, TiN and AuAl₂, and in an earlier test by 38 in VN."}, "notes": ["The spectrum is that of independent particles, without local fields or spin–orbit coupling. The free electrons' damping isn't calculated, but taken as 0.1 eV. The transitions between bands are smeared by 0.1 eV, and their lifetimes, which would smooth peaks and dips, are left out.", "A reflectance is a flat surface's at normal incidence, and the colour is that of its mirror reflection in daylight. They and ε are means over polarisations. The film is free-standing and has that mean ε, and the sunlight is AM1.5G. The sphere is far smaller than the wavelength, and a value for a range is a mean over photon energy.", "The lowest plasmon is taken as the first energy at which ε₁ rises through zero with an ε₂ under 2, or under 5 if that zero is sharp. The strongest peak of energy loss can lie far higher. Over 8 eV ε₁ often grazes zero, so the plasmon can be many eV wide, and another zero could have counted. Its energy hasn't been tested against measurement."], "caution": "The crystal's structure or ground state is in some doubt; see the notes after the results.", "structure": {"cell": {"a": 8.913, "b": 14.844, "c": 5.288}, "sites": [["Mg", "16b", 0.0762, 0.201, 0], ["Zn", "8a", 0, 0, 0.1893], ["Zn", "16b", 0.0719, 0.1247, 0.5055]], "relaxed_in": "r²SCAN", "starting_structure": "a calculated one from the Alexandria database"}, "values": {"unscreened_plasma_energy_of_free_electrons_eV": 6.26, "least_unscreened_plasma_energy_over_polarisations_eV": 5.76, "polarisation_of_plasmon_and_onset": "along b", "lowest_plasmon_eV": 11.75, "interband_onset_eV": null, "reflectance_percent": {"450 nm": 84, "550 nm": 85, "633 nm": 86, "650 nm": 86}, "permittivity_at_633_nm": {"ε1": -33, "ε2": 17}, "interband_ε2": {"0.5 eV": 163, "0.75 eV": 124, "1 eV": 89, "1.25 eV": 54, "1.5 eV": 37, "2 eV": 16, "3 eV": 6.9, "5 eV": 1.8}, "plasmonic_quality_−ε1/ε2_at_633_nm": 1.9, "colour_CIELAB": {"L*": 94, "a*": 0, "b*": 1, "C*": 1}, "sunlight_absorbed_by_an_opaque_piece_percent": 15, "daylight_through_a_10_nm_film_percent": 18, "width_of_hyperbolic_range_eV": 0.0, "absorption_of_a_small_sphere_in_water_um2_per_um3": {"400 to 700 nm": 6.8, "700 to 1350 nm": 1.4}, "mean_interband_ε2_from_800_to_2500_nm": 89}, "ground_state": {"method": "r²SCAN", "program": "dft", "energy_above_hull_meV_per_atom": 86, "magnetic_order": "none"}, "notes_on_the_results": {"notes": ["The free electrons' plasma energy is 6.26 eV (6.1 along a, 6.8 along b and 5.8 along c). The plasmon is given for light polarised along b, where the crystal conducts best. With the transitions between bands, the lowest plasmon lies at 11.75 eV, where that polarisation's ε₁ rises through zero and ε₂, with the free electrons' part, is 0.43.", "For light polarised along b, the ε₂ of the transitions between bands is already over 1 at 0.3 eV, the lowest energy that is looked at, so no onset is given. A clear window, in which it stays under 1 just above the plasmon, is looked for only where the plasmon lies under 5 eV.", "At 633 nm, depending on the polarisation, it reflects 85% along a, 91% along b and 83% along c, a contrast of 8 points.", "The absorption of a small sphere of it in water has no strong, clear peak between 0.5 and 5 eV, but rises to 158 μm² per μm³ by 5 eV. The sphere's plasmon needs ε₁ near −3.5 and a small ε₂.", "The remaining notes are on the crystal's structure and ground state.", "Another structure of this formula, one from Alexandria in space group Cmce, lies 36 meV per atom below the crystal."]}, "run_times": {"this_property": ["r²SCAN single point with independent-particle optics (10 atoms, 375 k-points, 110 bands, k·p interpolation between the k-points): 5.8 min on 4 vCPUs (Intel Xeon)."]}}